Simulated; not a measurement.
{"formula": "Ag6GaAl", "space_group": "P4/mmm", "property": "relaxed structure and formation energy", "method": {"name": "r²SCAN", "program": "dft", "known_error": "On alloys and other crystals with few anions or none in our tests, it missed measured formation enthalpies by 0.05 eV per atom and volumes by 1.5% on average. Its competing phases and elements may have used any of our builds. Put on one zero, their energies agreed within 0.13 meV per atom in nine of ten, but about one magnetic run in fifty ended in another state."}, "notes": ["A learned potential took the relaxation's first steps, and DFT finished it. No distortion of lower symmetry was looked for, except any that an order of spins or orbitals brings, so the crystal may be unstable against one.", "The hull is built from a list of measured and predicted phases of these elements, in the same method. Most of those were relaxed by a learned potential and then loosely by DFT, which in a few left the potential's cell as it was.", "In our tests the cohesive energies of 22 transition metals missed by 0.4 eV per atom on average, and a compound carries its elements' errors in proportion.", "The states at the Fermi level are averaged over about 0.1 eV.", "A label such as Ag1 counts that element's sites, in the structure's order.", "The formation energy is relative to fcc Ag, α-Ga and fcc Al.", "Our list of phases has no other structure of this formula, so none was compared."], "values": {"formation_energy_eV_per_atom": 0.004, "energy_above_hull_meV_per_atom": 48, "cohesive_energy_eV_per_atom": 2.95, "band_gap_eV": 0.0, "states_at_fermi_level_per_eV_per_atom": 0.29, "unenhanced_sommerfeld_coefficient_mJ_per_K2_per_mol_of_atoms": 0.69, "density_g_per_cm3": 9.2, "volume_Å3_per_atom": 16.79, "magnetic_order": "none", "dimensions_of_bonding": 3, "is_polar": false, "nearest_neighbours_Å": {"Ag–Ag": 2.85, "Ag–Al": 2.85, "Ag–Ga": 2.85}, "neighbours": {"Ag1": "4 Ga at 2.85 Å and 8 Ag at 2.90 Å [cuboctahedron]", "Ag2": "4 Al at 2.85 Å and 8 Ag at 2.87 Å [cuboctahedron]", "Ag3": "8 Ag (4 at 2.85, 2 at 2.87 and 2 at 2.90 Å), 2 Al at 2.87 Å and 2 Ga at 2.90 Å [cuboctahedron]", "Ga": "12 Ag (4 at 2.85 and 8 at 2.90 Å) [cuboctahedron]", "Al": "12 Ag (4 at 2.85 and 8 at 2.87 Å) [cuboctahedron]"}, "lowest_mixture_of_other_formulas": [{"formula": "Ag4Al", "space_group": "P2_13", "share_of_atoms": 0.625, "formation_energy_eV_per_atom": -0.062, "structure_is_by_analogy": true}, {"formula": "Ag3Ga", "space_group": "R3", "share_of_atoms": 0.333, "formation_energy_eV_per_atom": -0.014, "structure_is_by_analogy": true}, {"formula": "Ga", "share_of_atoms": 0.042}], "energy_above_that_mixture_meV_per_atom": 48}, "structure": {"cell": {"a": 4.032, "c": 8.263}, "sites": [["Ag", "1a", 0, 0, 0], ["Ag", "1b", 0, 0, 0.5], ["Ag", "4i", 0, 0.5, 0.2524], ["Ga", "1c", 0.5, 0.5, 0], ["Al", "1d", 0.5, 0.5, 0.5]], "relaxed_in": "r²SCAN", "before_relaxation": {"source": "a calculated one from the Alexandria database", "space_group": "P4/mmm", "cell": {"a": 4.098, "c": 8.227}, "sites": [["Ag", "1a", 0, 0, 0], ["Ag", "1b", 0, 0, 0.5], ["Ag", "4i", 0, 0.5, 0.253], ["Ga", "1c", 0.5, 0.5, 0], ["Al", "1d", 0.5, 0.5, 0.5]]}}, "notes_on_the_results": {"notes": ["No lower state came from starting with parallel spins."]}, "run_times": {"relaxation_and_ground_state": ["The learned potential PET-MAD, first guess at the structure, which DFT may not use (8 atoms): 12 s on 4 vCPUs (AMD EPYC).", "r²SCAN single point, 5 runs (8 atoms): from 7 s (216 k-points, light settings) to 12 s (648 k-points) on 4 vCPUs (AMD EPYC), summing to 49 s.", "r²SCAN relaxation (8 atoms, 294 k-points, 5 steps): 17 s on 4 vCPUs (AMD EPYC).", "r²SCAN relaxation (8 atoms, 648 k-points, 7 steps): 15 s on 16 vCPUs (AMD EPYC).", "r²SCAN single point with band energies (8 atoms, 384 k-points, bands at 160 k-points): 16 s on 4 vCPUs (AMD EPYC).", "Together these used 10 vCPU-minutes."]}}